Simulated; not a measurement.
{"formula": "SrMn2P4", "space_group": "I4/mmm", "property": "band gap", "method": {"name": "HSE06, without phonons or spin–orbit coupling", "program": "dft", "known_error": "In our tests HSE06 closed several narrow gaps, of up to 0.3 eV, and an optical one of 0.75 eV. A zero can also be false where the real crystal has a lower symmetry."}, "notes": ["The run keeps the crystal's symmetry, so it could miss a gap that needs orbitals or charges to order.", "The remaining notes are on the crystal's structure and ground state.", "r²SCAN can give a metal moments that are too large, or that the real one lacks, and can choose the wrong order."], "caution": "Some of these results are doubtful; see the notes after them.", "values": {"band_gap_eV": 0.0}, "structure": {"cell": {"a": 6.795, "c": 5.455}, "sites": [["Sr", "2a", 0, 0, 0], ["Mn", "4d", 0, 0.5, 0.25], ["P", "8j", 0.2614, 0.5, 0]], "relaxed_in": "r²SCAN", "starting_structure": "a calculated one from the Alexandria database"}, "ground_state": {"method": "r²SCAN", "program": "dft", "energy_above_hull_meV_per_atom": 154, "band_gap_eV": 0.0, "magnetic_order": "antiferromagnetic"}, "notes_on_the_results": {"notes": ["The moments change markedly in HSE06: one on Mn is 3.09 μB, against 2.26 μB in r²SCAN.", "The remaining notes are on the crystal's structure and ground state.", "In its magnetic order, a distortion shifts atoms by up to 0.01 Å, which is averaged out in the structure that is given."]}, "run_times": {"this_property": ["HSE06 single point with band energies (28 atoms, 32 k-points, bands at 6 k-points, spin-polarised): 52 s on 32 vCPUs (AMD EPYC).", "HSE06 single point (28 atoms, 32 k-points, spin-polarised): 25 s on 32 vCPUs (AMD EPYC).", "Together these used 41 vCPU-minutes."]}}